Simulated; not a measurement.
{"formula": "GeS2", "space_group": "I-42d", "property": "point defect", "of": {"defect": "Co on Ge's site"}, "method": {"name": "HSE06 supercell at one k-point, with the atoms held where r²SCAN left them after a search in PBEsol, and corrected for its size", "program": "VASP 6.6.1, with our DFT code for the band gap and the permittivities, and pydefect 0.10.1 for the correction", "known_error": "Twelve levels of V to Ni in five semiconductors, none an oxide or halide, lay 0.2 eV too near the valence band on average and up to 0.75."}, "notes": ["Charges from +3 to −3 were calculated, in a supercell of 48 atoms whose images lie 11.4 Å apart. There, at one mean-value k-point, away from Γ, VASP relaxed 32 defect structures with PBEsol, and then, with r²SCAN, the best at each charge that the defect held. A relaxation stops, often at its first step in the second functional, once it is predicted to gain under 4 meV more in the first or 8 meV in the second, and that gain is counted. One that runs out of steps may have up to 50 meV left. The size correction (after Kumagai and Oba) uses a static permittivity of 7.5 to 9.0 by axis.", "VASP then ran HSE06 on six of the defect's structures and on the perfect cell, with the atoms held. Those are the states that were stable in r²SCAN or might become so, and the hybrid hasn't tested any other charge. The valence-band top is the perfect cell's highest level, moved by r²SCAN's step from its k-point to the true top, and the gap of 3.7 eV is HSE06's by our DFT code.", "Only the nearest neighbours are listed, so longer bonds may be left out.", "The remaining notes are on the crystal's structure and ground state.", "The measured crystal that matches it was made under high pressure, and may be only metastable at normal pressure.", "A real form can lie above another if it is made at high pressure or temperature. DFT can also misrank two forms, as r²SCAN puts rutile above anatase, and hcp Co above bcc.", "The gap in r²SCAN is typically 20 to 30% too narrow, by our tests."], "caution": "Some of these results are doubtful; see the notes after them.", "values": {"host_band_gap_eV": 3.7, "stable_charges": [1, 0, -1, -2, -3], "transition_levels": [{"charges": "+1/0", "above_valence_band_eV": 0.03, "below_conduction_band_eV": 3.67}, {"charges": "0/-1", "above_valence_band_eV": 0.91, "below_conduction_band_eV": 2.79}, {"charges": "-1/-2", "above_valence_band_eV": 2.02, "below_conduction_band_eV": 1.68}, {"charges": "-2/-3", "above_valence_band_eV": 3.46, "below_conduction_band_eV": 0.24}]}, "structure": {"cell": {"a": 5.676, "c": 9.018}, "sites": [["Ge", "4a", 0, 0, 0], ["S", "8d", 0.2283, 0.25, 0.125]], "relaxed_in": "r²SCAN", "starting_structure": "a measured one from the Crystallography Open Database"}, "ground_state": {"method": "r²SCAN", "program": "our DFT code", "energy_above_hull_meV_per_atom": 7, "magnetic_order": "none"}, "notes_on_the_results": {"notes": ["As the Fermi level rises through the gap, the defect's charge goes from +1 to 0, then −1, then −2, then −3. (+1/0) lies 0.03 eV above the valence-band top and 3.67 eV below the conduction-band bottom. (0/−1) lies 0.91 eV above the valence-band top and 2.79 eV below the conduction-band bottom. (−1/−2) lies 2.02 eV above the valence-band top and 1.68 eV below the conduction-band bottom. (−2/−3) lies 3.46 eV above the valence-band top and 0.24 eV below the conduction-band bottom.", "Counting from the valence-band top, the study from r²SCAN's energies, in the same gap, has (+1/0) at 0.54 eV; (0/−1) at 1.34 eV; (−1/−2) at 2.42 eV; (−2/−3) at 3.39 eV.", "At a charge of −1, with four unpaired electrons and 77% of the atoms' spin on one Co, it has 4 S at 2.19 Å, where Ge had 4 S at 2.23 Å. At a charge of −2, with three unpaired electrons and 91% of the atoms' spin on one Co, it has 4 S at 2.23 Å, where Ge had 4 S at 2.23 Å. At a charge of 0, with three unpaired electrons and 80% of the atoms' spin on one Co, it has 4 S at 2.14 Å, where Ge had 4 S at 2.23 Å. At a charge of −3, with four unpaired electrons and 73% of the atoms' spin on one Co, it has 4 S at 2.26 Å, where Ge had 4 S at 2.23 Å. At a charge of +1, it has 4 S at 2.07 Å, where Ge had 4 S at 2.23 Å.", "At a charge of −2, HSE06 leaves a force of 0.7 eV/Å, net of any in the perfect cell, on an atom, so that state might gain up to some tenths of an eV by relaxing.", "Where Co has a partly filled d or f shell, its levels are less sure, since its structures and spins are r²SCAN's, and a hybrid too can misplace such a shell. That near the conduction-band bottom, and at so high a charge, (−2/−3) may not lie in the gap at all, given the error of the correction for the cell's size.", "The level (+1/0) lies so near the valence-band top that the charge +1 may not be stable. In the study in r²SCAN, the last electron at a charge of −3 is bound hardly more deeply, if at all, than one that traps itself in the perfect crystal, which gains 0.43 eV with its self-interaction avoided. So it may belong or pass to the host, and that charge may not be stable. HSE06 often makes so wide a gap too narrow, by a few tenths of an eV or, in the widest, by over 2 eV, so levels may lie further from one edge or both than is given, and one just inside the true gap may be missed.", "The remaining notes are on the crystal's structure and ground state.", "Its volume ends 6% larger than in the measured structure from which it began, which is beyond the usual error.", "The crystal lies 7 meV per atom above another structure of this formula, a measured one (COD 2106673) in space group P2_1/c, whose strongest bonds, judged by their lengths, form layers."]}, "run_times": {"this_property": ["Our DFT code, r²SCAN single point (6 atoms, 75 k-points): 5 s on 4 vCPUs (AMD EPYC).", "Our DFT code, HSE06 single point with band energies (6 atoms, 75 k-points, bands at 7 k-points): 40 s on 16 vCPUs (AMD EPYC).", "Our DFT code, r²SCAN single point with band energies (6 atoms, 5×5×5 k-mesh, bands at 4 k-points): 6 s on 4 vCPUs (AMD EPYC).", "Our DFT code, r²SCAN DFPT Γ-point phonons, permittivity and Born charges with their ground state (6 atoms, 75 k-points, further k-points of its own for the field's response): 14 s on 16 vCPUs (AMD EPYC).", "pydefect, finite-size charge corrections, 43 runs: 1 to 3 s each on 4 vCPUs (AMD EPYC), summing to 88 s.", "Its runs, timed or not, include those on the perfect crystal, and the semilocal search for the defect's structures."]}}